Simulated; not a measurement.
{"formula": "Fe3Zn2", "space_group": "P-1", "property": "plasma frequency and Fermi velocity", "method": {"name": "r²SCAN", "program": "The DFT code and BoltzTraP2 26.3.1", "known_error": "In our tests on 28 metals, its plasma frequencies missed the measured ones by 13% in the median and were mostly too high, most of all in the magnets Fe and FeSn, at 1.7 and 2.6 times the measured."}, "notes": ["BoltzTraP2 interpolated the bands from 14701 irreducible k-points. The sums over the Fermi surface are at 300 K, without spin–orbit coupling. The plasma frequency is Drude's, unscreened. All electrons are taken to have one mean free path λ, which isn't calculated. Correlations that make electrons heavier are left out.", "These are the figures of the magnetic order that is given, and can change much with that order.", "The remaining notes are on the crystal's structure and ground state.", "r²SCAN puts the magnetic metals Cr, Fe and Co too low in energy beside many of their compounds, so one that has been made can seem unstable, most of all where that element is among its competing phases.", "r²SCAN can give a metal moments that are too large, or that the real one lacks, and can choose the wrong order."], "structure": {"cell": {"a": 4.841, "b": 4.907, "c": 5.77, "alpha": 72.87, "beta": 72.57, "gamma": 84.54}, "sites": [["Fe", "2i", 0.0885, 0.2082, 0.0499], ["Fe", "2i", 0.3006, 0.5868, 0.1416], ["Fe", "2i", 0.3045, 0.5885, 0.6651], ["Zn", "2i", 0.0972, 0.2024, 0.5505], ["Zn", "2i", 0.4993, 0.0104, 0.7551]], "relaxed_in": "r²SCAN", "starting_structure": "a calculated one from the Alexandria database"}, "values": {"plasma_frequency_eV": 5.68, "rms_fermi_velocity_1e5_m_per_s": 6.05, "resistivity_times_mean_free_path_1e-16_ohm_m2": 11.9, "lowest_plasma_frequency_eV": 5.44, "highest_plasma_frequency_eV": 5.86, "resistivity_times_mean_free_path_along_best_axis_1e-16_ohm_m2": 11.1, "resistivity_times_mean_free_path_along_worst_axis_1e-16_ohm_m2": 13.1, "spin_polarisation_of_current_percent": 83}, "ground_state": {"method": "r²SCAN", "program": "dft", "energy_above_hull_meV_per_atom": 43, "magnetic_order": "ferromagnetic"}, "notes_on_the_results": {"notes": ["The plasma frequency is 5.86 eV at 17° from [1−11], 5.74 at 22° from [1−1−1] and 5.44 at 14° from [110], with a root mean square of 5.68.", "The resistivity times λ is 11.1 × 10⁻¹⁶ Ω m² at 23° from a, 11.7 at 17° from the normal to the ab plane and 13.1 at 16° from b, with a harmonic mean of 11.9.", "The mean plasma frequency is 5.44 eV for the majority spin and 1.64 eV for the minority spin, which add in squares. In these sums the two spins have 0.15 and 0.27 states per eV and atom, with root-mean-square velocities of 9.58 and 2.19 × 10⁵ m/s. With one relaxation time, the current's spin polarisation is 83%, in favour of the majority spin."]}, "run_times": {"this_property": ["r²SCAN single point with band energies, 58 runs (10 atoms, 700 k-points, spin-polarised): from 37 s (bands at 442 k-points) to 60 s (bands at 474 k-points) on 16 vCPUs (AMD EPYC), summing to 46 min.", "BoltzTraP2, band interpolation and Boltzmann transport, 3 runs (10 atoms, 12 bands): from 27 s (322 irreducible k-points) to 44 s (2,347 irreducible k-points) on 4 vCPUs (AMD EPYC), summing to 1.7 min.", "BoltzTraP2, band interpolation and Boltzmann transport, 2 runs (10 atoms, 12 bands): 2.0 min (6,926 irreducible k-points) and 16 min (14,701 irreducible k-points) on 32 vCPUs.", "Together these used 22 vCPU-hours."]}}